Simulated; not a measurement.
{"formula": "Li6AuCd5", "space_group": "Immm", "property": "Mössbauer parameters", "of": {"nucleus": "197Au"}, "method": {"name": "r²SCAN", "program": "dft", "known_error": "Those of linear gold(I) were 11 to 38% too small, and those of square-planar gold(III) up to 1.9 mm/s off, most of all where the measured one is near zero."}, "notes": ["Spin–orbit coupling is left out, which can move the gradients at and beside Au. In our tests it moved some heavy elements' by next to nothing, and Bi's in Bi₂Se₃ by over half.", "The line was fitted to shifts from −1.47 to +2.45 mm/s, so one outside that range may be further off."], "caution": "Some of these results are doubtful; see the notes after them.", "values": {"sites": {"Au": {"isomer_shift_mm_per_s": null, "quadrupole_splitting_mm_per_s": 0.15}}}, "structure": {"cell": {"a": 4.576, "b": 6.561, "c": 13.743}, "sites": [["Li", "4g", 0, 0.2296, 0], ["Li", "8l", 0, 0.2604, 0.34], ["Au", "2b", 0, 0.5, 0.5], ["Cd", "2c", 0.5, 0.5, 0], ["Cd", "4i", 0, 0, 0.1723], ["Cd", "4j", 0.5, 0, 0.3352]], "relaxed_in": "r²SCAN", "starting_structure": "a calculated one from the Alexandria database"}, "ground_state": {"method": "r²SCAN", "program": "dft", "energy_above_hull_meV_per_atom": 24, "magnetic_order": "none"}, "notes_on_the_results": {"notes": ["The parameters are for atoms at rest. Velocities are for the γ ray of 77.3 keV. The splitting has the sign of eQVzz, for the ground level's tabulated quadrupole moment Q of +547 mb (Stone, IAEA, INDC(NDS)-0833, 2021).", "At Au the isomer shift comes out as +4.54 mm/s.", "At Au, a coarser mesh of k-points changes the quadrupole splitting by 0.10 mm/s.", "So its gradient, in 10²¹ V/m², isn't given as a value: Vzz = +1.41 along a and η = 0.13.", "By Löwdin's projections in the DFT code, Au's d orbitals hold 9.86 electrons, and dxy + dx²−y² − (dxz + dyz)/2 − dz² is 0.00, with z along the axis of Vzz. These counts move charge from anions to cations, so they compare only between sites with like neighbours, and to about 0.03 electron. A positive imbalance makes Vzz more positive, but uneven p orbitals, which aren't counted, often outweigh it.", "The isomer shift is against a source in Pt, from the density at the nucleus by a straight line that is fitted to the measured shifts of 12 sites. It misses those by nearly a fifth of their range, so the shift isn't given as a value.", "The remaining notes are on the crystal's structure and ground state.", "The crystal's relaxation began in space group C2/m with 12 atoms in the primitive cell, and ended within 0.03 Å of the higher symmetry of space group Immm."]}, "run_times": {"this_property": ["r²SCAN single point with electric field gradients (12 atoms, 960 k-points): 2.3 min on 4 vCPUs (Intel Xeon).", "r²SCAN single point with electric field gradients on a coarser k-mesh as a check (12 atoms, 432 k-points): 64 s on 4 vCPUs (Intel Xeon).", "r²SCAN single point (12 atoms, 440 k-points): 14 s on 16 vCPUs (Intel Xeon).", "Together these used 17 vCPU-minutes."]}}